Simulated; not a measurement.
{"formula": "Mn3In2F8", "space_group": "C2/m", "property": "Raman spectrum", "method": {"name": "harmonic modes at Γ, from force constants by displacements in r²SCAN+U+rVV10, and Raman tensors by perturbation theory in PBEsol, with Placzek's formula for a powder's areas at 532 nm and 300 K, off resonance", "program": "The DFT code, with our own scripts for the modes, their symmetries and their areas", "known_error": "In our tests on 11 magnets with a gap, ten of them with a U, half of 62 measured Raman lines were met within 1.2%, and nine in ten within 3.8%."}, "notes": ["Strongest means of largest area. Widths aren't calculated, and a narrow line may stand taller.", "At third order the DFT code takes a magnet only in a GGA without a U, whose gap is usually far too narrow, and the response may then be several times too large. So the lines' areas, the permittivity and any longitudinal frequency are unsettled, and nothing that rests on them counts as a value.", "Only a few kinds of bond are examined in naming a mode's motion, so it may also stretch others.", "The magnetic order has less symmetry than the atoms, and the modes are averaged over its domains, so any splitting that it causes is left out.", "Scattering by magnons is left out.", "The remaining notes are on the crystal's structure and ground state.", "In our tests on five chlorides and bromides, the gap in r²SCAN with a U was up to 1.5 eV too narrow. We have tested no fluoride, whose gap may be several eV too narrow.", "r²SCAN+U+rVV10 can choose the wrong magnetic order, or give one to a crystal that really has none."], "caution": "Some of these results are doubtful; see the notes after them.", "structure": {"cell": {"a": 13.932, "b": 6.368, "c": 5.527, "beta": 108.97}, "sites": [["Mn", "2a", 0, 0, 0], ["Mn", "4h", 0, 0.2587, 0.5], ["In", "4i", 0.3064, 0, 0.8455], ["F", "4i", 0.0775, 0, 0.3972], ["F", "4i", 0.4095, 0, 0.5707], ["F", "8j", 0.0812, 0.2463, 0.8957]], "relaxed_in": "r²SCAN+U+rVV10 (U = 1.7 eV on Mn)", "starting_structure": "a calculated one from the Alexandria database"}, "values": {"lines_allowed_by_symmetry": 18, "strongest_line_cm-1": null, "strongest_line_percent_of_area": null, "strongest_line_efficiency_1e-9_per_cm_per_sr": null, "total_efficiency_1e-9_per_cm_per_sr": null, "lines": [{"frequency_cm-1": 44, "symmetry": "Bg", "area_percent_of_strongest": null, "kinetic_energy_and_motion": "In 60%, Mn 26%"}, {"frequency_cm-1": 68, "symmetry": "Ag", "area_percent_of_strongest": null, "kinetic_energy_and_motion": "In 97%"}, {"frequency_cm-1": 82, "symmetry": "Bg", "area_percent_of_strongest": null, "kinetic_energy_and_motion": "F 64%, In 23%"}, {"frequency_cm-1": 89, "symmetry": "Ag", "area_percent_of_strongest": null, "kinetic_energy_and_motion": "In 96%"}, {"frequency_cm-1": 116, "symmetry": "Ag", "area_percent_of_strongest": null, "kinetic_energy_and_motion": "F 97%"}, {"frequency_cm-1": 120, "symmetry": "Bg", "area_percent_of_strongest": null, "kinetic_energy_and_motion": "Mn 46%, F 43%"}, {"frequency_cm-1": 153, "symmetry": "Bg", "area_percent_of_strongest": null, "kinetic_energy_and_motion": "Mn 64%, F 32%"}, {"frequency_cm-1": 173, "symmetry": "Ag", "area_percent_of_strongest": null, "kinetic_energy_and_motion": "F 91%"}, {"frequency_cm-1": 223, "symmetry": "Ag", "area_percent_of_strongest": null, "kinetic_energy_and_motion": "F 67%, Mn 30%"}, {"frequency_cm-1": 225, "symmetry": "Bg", "area_percent_of_strongest": null, "kinetic_energy_and_motion": "F 99%; stretches Mn–F"}, {"frequency_cm-1": 248, "symmetry": "Ag", "area_percent_of_strongest": null, "kinetic_energy_and_motion": "F 96%; stretches Mn–F"}, {"frequency_cm-1": 252, "symmetry": "Bg", "area_percent_of_strongest": null, "kinetic_energy_and_motion": "F 95%; stretches Mn–F"}, {"frequency_cm-1": 265, "symmetry": "Ag", "area_percent_of_strongest": null, "kinetic_energy_and_motion": "F 91%; stretches Mn–F"}, {"frequency_cm-1": 300, "symmetry": "Bg", "area_percent_of_strongest": null, "kinetic_energy_and_motion": "F 78%, Mn 22%; stretches Mn–F"}, {"frequency_cm-1": 332, "symmetry": "Bg", "area_percent_of_strongest": null, "kinetic_energy_and_motion": "F 75%, Mn 25%; stretches Mn–F"}, {"frequency_cm-1": 353, "symmetry": "Ag", "area_percent_of_strongest": null, "kinetic_energy_and_motion": "F 63%, Mn 36%; stretches Mn–F"}, {"frequency_cm-1": 384, "symmetry": "Ag", "area_percent_of_strongest": null, "kinetic_energy_and_motion": "F 100%; stretches Mn–F"}, {"frequency_cm-1": 398, "symmetry": "Ag", "area_percent_of_strongest": null, "kinetic_energy_and_motion": "F 91%; stretches Mn–F"}], "optical_modes_by_where_symmetry_allows_them": {"Raman": "10Ag + 8Bg", "infrared": "7Au + 11Bu"}, "mean_electronic_permittivity_in_PBEsol": null}, "ground_state": {"method": "r²SCAN+U+rVV10", "program": "dft", "energy_above_hull_meV_per_atom": 88, "magnetic_order": "antiferromagnetic", "kind_of_order_is_decided_in_this_method": false}, "notes_on_the_results": {"notes": ["Its lines under 50 cm⁻¹ aren't counted among the strongest, in the shares or in the efficiencies. They lie close to the laser's own line, and their areas go nearly as the inverse square of an unsure frequency. As calculated, and in percent of the strongest line above 50 cm⁻¹, the area is 274 at 44 cm⁻¹.", "By the unsettled areas, the line of largest area above 50 cm⁻¹, at 68 cm⁻¹ and of symmetry Ag, has an efficiency of 122 × 10⁻⁹ per cm and steradian, and 31% of the area of all the lines above 50 cm⁻¹. Together, they have 396 × 10⁻⁹ per cm and steradian.", "For the three strongest lines above 50 cm⁻¹ by the unsettled areas, the sites with at least 15% of the kinetic energy are: In (97%) in the Ag line at 68 cm⁻¹; Mn2 (46%) and F3 (36%) in the Bg line at 120 cm⁻¹; F3 (56%) and F2 (28%) in the Ag line at 173 cm⁻¹. An element's sites are numbered in the structure's order.", "With a least direct gap of only 2.18 eV in PBEsol, the Raman strengths are rough, and in our test a gap of 1.2 eV gave ZnO the wrong strongest line. They grow fast as a gap narrows, so any error in the gap shows in them, and a laser of 2.33 eV that is near the real gap, or above it, gives other strengths, by resonance.", "In its harmonic spectrum, by frozen waves, a mode at Γ or on the zone's boundary is too soft, beside the calculation's noise, to be sure of its frequency or that it's real.", "The remaining notes are on the crystal's structure and ground state.", "The magnetic order is undecided, since the lowest states are too close to rank with confidence.", "The gap depends on the order: in r²SCAN+U+rVV10 and on the same k-points, another state, with a net moment of 15.0 μB per formula unit, has a gap that is 0.15 eV narrower."]}, "run_times": {"this_property": ["r²SCAN+U+rVV10 finite-difference Γ-point phonons with their ground state (26 atoms, 24 k-points, spin-polarised): 7.3 min on 16 vCPUs (AMD EPYC).", "PBEsol single point, 2 runs (26 atoms, spin-polarised): 14 s (24 k-points) and 29 s (100 k-points) on 16 vCPUs (Intel Xeon).", "PBEsol DFPT Raman tensors and χ⁽²⁾ with their ground state (26 atoms, 24 k-points, 144-point k-mesh for the field's response in a reduced basis, spin-polarised): 2.0 h on 32 vCPUs (Intel Xeon).", "PBEsol single point with band energies, 3 runs (26 atoms, 100 k-points, spin-polarised): from 28 s (bands at 15 k-points) to 68 s (bands at 89 k-points) on 16 vCPUs (Intel Xeon), summing to 2.7 min.", "Together these used 66 vCPU-hours."]}}